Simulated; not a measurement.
{"formula": "HfTiAs2", "space_group": "P-3m1", "property": "relaxed structure and formation energy", "method": {"name": "r²SCAN", "program": "dft", "known_error": "On compounds other than oxides and halides in our tests, it missed measured formation enthalpies by 0.06 eV per atom and volumes by 1.6% on average. Its competing phases and elements may have used any of our builds. Put on one zero, their energies agreed within 0.13 meV per atom in nine of ten, but about one magnetic run in fifty ended in another state."}, "notes": ["A learned potential took the relaxation's first steps, and DFT finished it. No distortion of lower symmetry was looked for, except any that an order of spins or orbitals brings, so the crystal may be unstable against one.", "The values with spin–orbit coupling rest on a further run, with no atom moved. All the others leave it out.", "The hull is built from a list of measured and predicted phases of these elements, in the same method. Most of those were relaxed by a learned potential and then loosely by DFT, which in a few left the potential's cell as it was.", "In our tests the cohesive energies of 22 transition metals missed by 0.4 eV per atom on average, and a compound carries its elements' errors in proportion.", "The states at the Fermi level are averaged over about 0.1 eV.", "The formation energy is relative to hcp Hf, ω-Ti (lower in r²SCAN than its usual form) and black As (not its usual form)."], "structure": {"cell": {"a": 3.747, "c": 6.236}, "sites": [["Hf", "1a", 0, 0, 0], ["Ti", "1b", 0, 0, 0.5], ["As", "2d", "1/3", "2/3", 0.262]], "relaxed_in": "r²SCAN", "before_relaxation": {"source": "a calculated one from the Alexandria database", "space_group": "P-3m1", "cell": {"a": 3.732, "c": 6.33}, "sites": [["Hf", "1a", 0, 0, 0], ["Ti", "1b", 0, 0, 0.5], ["As", "2d", "1/3", "2/3", 0.2629]]}}, "values": {"formation_energy_eV_per_atom": -1.084, "energy_above_hull_meV_per_atom": 22, "cohesive_energy_eV_per_atom": 5.28, "band_gap_eV": 0.0, "states_at_fermi_level_per_eV_per_atom": 0.64, "unenhanced_sommerfeld_coefficient_mJ_per_K2_per_mol_of_atoms": 1.52, "density_g_per_cm3": 8.24, "volume_Å3_per_atom": 18.96, "magnetic_order": "none", "formation_energy_with_spin_orbit_eV_per_atom": -1.084, "band_gap_with_spin_orbit_eV": 0.0, "states_at_fermi_level_with_spin_orbit_per_eV_per_atom": 0.64, "dimensions_of_bonding": 3, "is_polar": false, "nearest_neighbours_Å": {"Ti–As": 2.62, "Hf–As": 2.71}, "neighbours": {"Hf": "6 As at 2.71 Å, 2 Ti at 3.12 Å and 6 Hf at 3.75 Å [HfAs₆ octahedron]", "Ti": "6 As at 2.62 Å and 2 Hf at 3.12 Å [TiAs₆ octahedron]", "As": "3 Ti at 2.62 Å and 3 Hf at 2.71 Å"}, "shortest_distances_of_other_pairs_Å": {"Ti–Ti": 3.75}, "lowest_mixture_of_other_formulas": [{"formula": "HfAs", "space_group": "P6_3/mmc", "share_of_atoms": 0.5, "formation_energy_eV_per_atom": -1.151, "structure_is_from": "the Materials Project"}, {"formula": "TiAs", "space_group": "P6_3/mmc", "share_of_atoms": 0.5, "formation_energy_eV_per_atom": -1.06, "structure_is_from": "the Materials Project"}], "energy_above_that_mixture_meV_per_atom": 21}, "notes_on_the_results": {"notes": ["Through its 6 As, Hf shares faces with 2 Ti, edges with 6 Hf, and corners with 12 Ti. Through its 6 As, Ti shares faces with 2 Hf, edges with 6 Ti, and corners with 12 Hf.", "The crystal lies 22 meV per atom above another structure of this formula, one from OQMD in space group P6_3mc. That structure has a formation energy of −1.106 eV per atom and 18.6 Å³ per atom, and is listed with 8 atoms in its primitive cell. On its own mesh of k-points, that structure's gap is zero in r²SCAN.", "No lower state came from starting with parallel or opposed spins. The first, coarse run had moments, which died in the relaxation."]}, "run_times": {"relaxation_and_ground_state": ["The learned potential PET-MAD, first guess at the structure, which DFT may not use (4 atoms): 8 s on 4 vCPUs (AMD EPYC).", "r²SCAN single point, 7 runs: from 6 s (4 atoms, 450 k-points, light settings) to 14 s (4 atoms, 450 k-points, spin-polarised, light settings) on 4 vCPUs (Intel Xeon), summing to 75 s.", "r²SCAN single point, 2 runs (8 atoms, 288 k-points, spin-polarised, light settings): 18 to 19 s each on 16 vCPUs (Intel Xeon).", "r²SCAN relaxation, 2 runs (4 atoms, 576 k-points, spin-polarised, 5 steps): 32 s each on 4 vCPUs (Intel Xeon).", "r²SCAN relaxation (4 atoms, 3,300 k-points, 5 steps): 7 s on 16 vCPUs (AMD EPYC).", "r²SCAN single point with band energies (4 atoms, 756 k-points, bands at 333 k-points): 17 s on 4 vCPUs (Intel Xeon).", "r²SCAN single point with density of states (4 atoms, 2,025 k-points): 22 s on 4 vCPUs (Intel Xeon).", "r²SCAN+SOC single point with density of states (4 atoms, 2,025 k-points): 9 s on 16 vCPUs (AMD EPYC).", "Together these used 27 vCPU-minutes."]}}